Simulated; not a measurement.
{"formula": "CeRh3", "space_group": "Pm-3m", "property": "relaxed structure and ground state", "method": {"name": "BEEF-vdW", "program": "VASP 6.6.1", "in_general": "The crystal is relaxed with density functional theory in VASP, a plane-wave PAW code, using BEEF-vdW, a nonlocal van der Waals functional that was trained on molecules, solids and surfaces, with spin. DFT starts from a learned potential's guess (PET-MAD or PET-OMat) where that lies near the starting structure, and from the starting structure too where the guess goes far. A few collinear magnetic orders are tried wherever a moment survives, and the relaxation keeps the starting symmetry unless such an order lowers it. All this is at 0 K, for perfectly ordered crystals, without zero-point energy, spin–orbit coupling or a Hubbard U. VASP gives the energies, forces and stresses, and our own optimiser moves the atoms and the cell, with the stress corrected for the finite cutoff."}, "notes": ["Ce's 4f electrons are in the valence. Functionals often place such levels poorly, and we haven't tested BEEF-vdW on them."], "values": {"volume_Å3_per_atom": 17.11, "density_g_per_cm3": 10.89, "formation_energy_eV_per_atom": -0.632, "band_gap_eV": 0.0, "magnetic_order": "none"}, "structure": {"cell": {"a": 4.091}, "sites": [["Ce", "1a", 0, 0, 0], ["Rh", "3c", 0, 0.5, 0.5]], "relaxed_in": "BEEF-vdW", "starting_structure": "a measured one from the Crystallography Open Database", "before_relaxation": {"space_group": "Pm-3m", "cell": {"a": 4.023}, "sites": [["Ce", "1a", 0, 0, 0], ["Rh", "3c", 0, 0.5, 0.5]]}}, "measured": ["Measured at an unlisted temperature: a = 4.023 Å (Harris et al., Journal of the Less-Common Metals 29, 299, 1972; COD 1524497). The relaxed volume is 5.2% larger."], "notes_on_the_results": {"notes": ["Relaxed CeRh₃: space group Pm-3m, 4 atoms in the primitive cell, 17.11 Å³ per atom, 10.89 g/cm³", "Neighbours: Ce has 12 Rh at 2.89 Å [cuboctahedron]. Rh has 4 Ce at 2.89 Å and 8 Rh at 2.89 Å [cuboctahedron].", "Formation energy: −0.632 eV per atom, from fcc Ce (space group Fm-3m) and fcc Rh (space group Fm-3m).", "Magnetism: no moments. No lower state came from starting with parallel or opposed spins.", "Band gap (BEEF-vdW): none, so it is a metal. The density of states at the Fermi level, averaged over about 0.1 eV, is 0.95 per eV per atom."]}, "run_times": {"this_calculation": ["VASP, BEEF-vdW single point, 8 runs (light settings): from 64 s (4 atoms, 5×5×5 k-mesh, spin-polarised) to 14 min (8 atoms, 6×6×6 k-mesh, spin-polarised) on 16 vCPUs, summing to 33 min.", "The learned potential PET-OMat, finite-difference Hessian to precondition DFT's relaxation, 2 runs (4 atoms): 9 to 10 s each on 4 vCPUs (AMD EPYC).", "VASP, BEEF-vdW relaxation, 2 runs (4 atoms, 3 steps): 2.6 min (250 k-points) and 4.8 min (1,458 k-points) on 16 vCPUs (AMD EPYC).", "VASP, BEEF-vdW single point with band energies (4 atoms, 686 k-points, bands at 78 k-points): 2.3 min on 16 vCPUs (AMD EPYC).", "Together these used 11 vCPU-hours."]}}